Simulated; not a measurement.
{"formula": "C5H6AgN3O2", "space_group": "Fdd2", "property": "spontaneous polarisation and its reversal", "method": {"name": "r²SCAN+rVV10, with a search for a non-polar structure from which the Berry phase could be followed, at 0 K", "program": "The DFT code, with our own scripts for that search", "known_error": "In our tests on eight crystals a second program repeated the reference's energy within about 4 meV per atom, but those references all had sound paths to their crystals, and lay less than 200 meV per atom above them."}, "notes": ["The reference was relaxed with its symmetry held, and is given with its own axes, origin and order of sites.", "References were sought only in the crystal's primitive cell. An antipolar order that needs a larger cell wasn't tried, and could lie far lower, even below the crystal.", "The remaining notes are on the crystal's structure and ground state.", "r²SCAN+rVV10 puts Cu's and Ag's filled d levels too high, so such a compound's gap is typically 0.6 to 1.1 eV too narrow, and can close."], "caution": "Some of these results are doubtful; see the notes after them.", "structure": {"cell": {"a": 28.34, "b": 29.376, "c": 3.558}, "sites": [["Ag", "16b", 0.0045, 0.1263, -0.0015], ["C", "16b", 0.0633, 0.2353, 0.1324], ["C", "16b", 0.0665, 0.3131, 0.9343], ["C", "16b", 0.0926, 0.3548, 0.8315], ["C", "16b", 0.1122, 0.0149, 0.6066], ["C", "16b", 0.1113, 0.1132, 0.7018], ["O", "16b", 0.0227, 0.3151, 0.9764], ["O", "16b", 0.0875, 0.4251, 0.5844], ["N", "16b", 0.0679, 0.388, 0.6582], ["N", "16b", 0.0736, 0.1197, 0.8148], ["N", "16b", 0.0901, 0.274, 0.9911], ["H", "16b", 0.0375, 0.2468, 0.3375], ["H", "16b", 0.0441, 0.2183, 0.9051], ["H", "16b", 0.0877, 0.211, 0.2582], ["H", "16b", 0.0865, 0.0151, 0.8348], ["H", "16b", 0.1021, 0.0398, 0.3959], ["H", "16b", 0.1116, 0.4811, -0.0203]], "relaxed_in": "r²SCAN+rVV10", "starting_structure": "a measured one from the Crystallography Open Database"}, "values": {"spontaneous_polarisation_μC_per_cm2": null, "switching_barrier_upper_bound_meV_per_atom": null, "polar_well_depth_upper_bound_meV_per_atom": null, "ideal_switching_field_upper_bound_MV_per_cm": null, "reference_energy_above_the_crystal_meV_per_atom": 518, "reference_structure": {"space_group": "C2/m", "cell": {"a": 29.406, "b": 3.01, "c": 20.139, "beta": 129.98}, "sites": [["Ag", "4i", 0.1273, 0, 0.0334], ["Ag", "4i", 0.3314, 0, 0.4513], ["C", "4i", 0.0233, 0, 0.8262], ["C", "4i", 0.1228, 0, 0.7395], ["C", "4i", 0.128, 0, 0.378], ["C", "4i", 0.1635, 0, 0.8881], ["C", "4i", 0.2001, 0, 0.3619], ["C", "4i", 0.2067, 0, 0.7163], ["C", "4i", 0.2338, 0, 0.8639], ["C", "4i", 0.246, 0, 0.8057], ["C", "4i", 0.4057, 0, 0.7814], ["C", "4i", 0.415, 0, 0.6449], ["O", "4i", 0.1702, 0, 0.4602], ["O", "4i", 0.1837, 0, 0.1895], ["O", "4i", 0.2739, 0, 0.9432], ["O", "4i", 0.4973, 0, 0.3394], ["N", "4i", 0.0594, 0, 0.9015], ["N", "4i", 0.1378, 0, 0.3203], ["N", "4i", 0.1737, 0, 0.8312], ["N", "4i", 0.1782, 0, 0.6408], ["N", "4i", 0.3055, 0, 0.8436], ["N", "4i", 0.459, 0, 0.6528], ["H", "4i", 0.0789, 0, 0.1807], ["H", "4i", 0.0825, 0, 0.7313], ["H", "4i", 0.2055, 0, 0.3129], ["H", "4i", 0.2049, 0, 0.9553], ["H", "4i", 0.3396, 0, 0.0875], ["H", "4i", 0.3689, 0, 0.7813], ["H", "4i", 0.375, 0, 0.1328], ["H", "4i", 0.4463, 0, 0.7903], ["H", "8j", 0.1229, 0.2766, 0.7062], ["H", "8j", 0.2232, 0.2741, 0.4062]]}}, "ground_state": {"method": "r²SCAN+rVV10", "program": "dft", "energy_above_hull_meV_per_atom": 398, "magnetic_order": "none"}, "notes_on_the_results": {"notes": ["No polarisation or barrier is given. The reference is a non-polar structure halfway to the reversed crystal, but it has no gap, or one under 0.15 eV, in r²SCAN+rVV10 (whose gaps are usually too narrow). Each atom is taken straight to a nearby place of its kind in the reversed copy, so routes on which a group turns far, and most on which layers slide, aren't tried.", "The reference lies so high that it says little of how firmly the crystal is polar, and no depth is given for the polar well.", "The search went on to far references, which take a large shear, or a shift of over 1.2 Å for some atom or 0.56 Å as a root mean square, but any that DFT was given couldn't be relaxed, or changed too far as it relaxed.", "The remaining notes are on the crystal's structure and ground state.", "Its volume ends 5% smaller than in the measured structure from which it began. The calculation leaves out thermal and zero-point expansion."]}, "run_times": {"this_property": ["r²SCAN+rVV10 relaxation, unconverged, 8 runs (68 atoms): from 88 s to 4.7 min (both of those: 20 k-points, 30 steps) on 16 vCPUs, summing to 20 min.", "r²SCAN+rVV10 relaxation, 22 runs (68 atoms): from 18 s (20 k-points, 2 steps) to 4.5 min (180 k-points, 11 steps) on 16 vCPUs, summing to 26 min.", "r²SCAN+rVV10 single point with band energies, 2 runs (68 atoms, 90 k-points): 44 s (bands at 51 k-points) and 63 s (bands at 144 k-points) on 16 vCPUs.", "The learned potential PET-OMat, screening of polarisation-switching paths (68 atoms, 2 paths): 52 s on 4 vCPUs (Intel Xeon).", "Together these used 13 vCPU-hours."]}}